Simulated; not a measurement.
{"formula": "ThZr2F12", "space_group": "C2/m", "property": "relaxed structure and formation energy", "method": {"name": "r²SCAN", "program": "our DFT code", "known_error": "On oxides and halides in our tests, it missed measured formation enthalpies by 0.07 eV per atom and volumes by 1% on average. Its competing phases and elements may have used one too. Put on one zero, their energies agreed within 0.13 meV per atom in nine of ten, but about one magnetic run in fifty ended in another state."}, "notes": ["A learned potential took the relaxation's first steps, and DFT finished it. No distortion of lower symmetry was looked for, except any that an order of spins or orbitals brings, so the crystal may be unstable against one.", "The values with spin–orbit coupling rest on a further run, with no atom moved. All the others leave it out. In our tests on ThN and ThTe, the coupling raised the formation energy by 0.01 eV per atom in our DFT code, but by 0.06 and 0.03 in VASP.", "The hull is built from a list of measured and predicted phases of these elements, in the same method. Most of those were relaxed by a learned potential and then loosely by DFT, which in a few left the potential's cell as it was.", "In our tests the cohesive energies of 22 transition metals missed by 0.4 eV per atom on average, and a compound carries its elements' errors in proportion.", "In our tests the cohesive energies of Th to Cm missed by up to 1 eV per atom.", "A label such as Zr1 counts that element's sites, in the structure's order.", "The formation energy is relative to fcc Th, ω-Zr (lower in r²SCAN than its usual form) and F₂ molecules.", "Our list of phases has no other structure of this formula, so none was compared.", "Thorium has no stable isotope, so this crystal is radioactive.", "The gap of a halide in r²SCAN is typically 25 to 35% too narrow, by our tests."], "values": {"formation_energy_eV_per_atom": -4.184, "energy_above_hull_meV_per_atom": 1, "cohesive_energy_eV_per_atom": 6.04, "band_gap_eV": 6.46, "gap_is_direct": false, "least_direct_gap_eV": 6.51, "density_g_per_cm3": 5.18, "volume_Å3_per_atom": 13.74, "magnetic_order": "none", "formation_energy_with_spin_orbit_eV_per_atom": -4.184, "band_gap_with_spin_orbit_eV": 6.47, "least_direct_gap_with_spin_orbit_eV": 6.51, "dimensions_of_bonding": 3, "is_polar": false, "nearest_neighbours_Å": {"Zr–F": 2.02, "Th–F": 2.34}, "neighbours": {"Th": "9 F at 2.34 to 2.41 Å", "Zr1": "7 F at 2.02 to 2.13 Å", "Zr2": "8 F at 2.06 to 2.28 Å", "F1": "2 Th at 2.34 Å (180° apart)", "F2, F4 and F5": "2 Zr at 2.05 to 2.28 Å (155 to 180° apart)", "F3": "2 Zr at 2.14 Å (113° apart)", "F6, F7, F8 and F9": "1 Zr at 2.02 to 2.08 Å and 1 Th at 2.34 to 2.41 Å"}, "shortest_distances_of_other_pairs_Å": {"Zr–Zr": 3.57}, "lowest_mixture_of_other_formulas": [{"formula": "ThZrF8", "space_group": "P2_1/c", "share_of_atoms": 0.667, "formation_energy_eV_per_atom": -4.254, "structure_is_from": "the Materials Project"}, {"formula": "ZrF4", "space_group": "P2_1/c", "share_of_atoms": 0.333, "formation_energy_eV_per_atom": -4.045, "structure_is_from": "the Materials Project"}], "energy_above_that_mixture_meV_per_atom": 1}, "measured": ["Measured at 293 K: a = 12.556 Å, b = 10.488 Å, c = 7.856 Å and β = 128.00° (European Journal of Solid State and Inorganic Chemistry 33, 1051, 1996; COD 4030844). The relaxed volume is 1.1% larger. In the measured cell, the relaxed fractional coordinates put every atom within 0.08 Å of its measured place.", "Measured: volume 13.59 Å³/atom (293 K, diffraction)."], "structure": {"cell": {"a": 12.583, "b": 10.548, "c": 7.878, "beta": 127.99}, "sites": [["Th", "4g", 0, 0.2216, 0], ["Zr", "4i", 0.189, 0, 0.5706], ["Zr", "4i", 0.3514, 0, 0.2266], ["F", "2a", 0, 0, 0], ["F", "2c", 0, 0, 0.5], ["F", "4h", 0, 0.3882, 0.5], ["F", "4i", 0.2226, 0, 0.8606], ["F", "4i", 0.2881, 0, 0.4286], ["F", "8j", 0.0668, 0.3734, 0.8659], ["F", "8j", 0.08, 0.139, 0.3365], ["F", "8j", 0.1834, 0.3515, 0.2802], ["F", "8j", 0.212, 0.1441, 0.1123]], "relaxed_in": "r²SCAN", "before_relaxation": {"source": "a measured one from the Crystallography Open Database", "space_group": "C2/m", "cell": {"a": 12.556, "b": 10.488, "c": 7.856, "beta": 128}, "sites": [["Th", "4g", 0, 0.2227, 0], ["Zr", "4i", 0.1892, 0, 0.5706], ["Zr", "4i", 0.3502, 0, 0.2249], ["F", "2a", 0, 0, 0], ["F", "2c", 0, 0, 0.5], ["F", "4h", 0, 0.389, 0.5], ["F", "4i", 0.225, 0, 0.863], ["F", "4i", 0.282, 0, 0.428], ["F", "8j", 0.071, 0.3754, 0.868], ["F", "8j", 0.081, 0.1417, 0.338], ["F", "8j", 0.184, 0.3551, 0.277], ["F", "8j", 0.212, 0.1477, 0.108]]}}, "notes_on_the_results": {"notes": ["Through its 9 F, Th shares corners with 1 Th and 8 Zr. Through its 7 F, Zr1 shares corners with 4 Th and 3 Zr. Through its 8 F, Zr2 shares an edge with 1 Zr, and corners with 4 Th and 2 Zr.", "The relaxed crystal is itself among the listed phases, one from the Materials Project, and the Materials Project or the COD lists a sample in its space group.", "No moments survive from a start with parallel spins.", "The band gap is indirect, from the zone-boundary point k = (0, 1, 0) to Γ. The least direct gap lies at Γ. Here k is in the reciprocal axes of the conventional cell."]}, "run_times": {"relaxation_and_ground_state": ["Our DFT code, r²SCAN single point, 2 runs (30 atoms): 10 s (3×3×3 k-mesh, spin-polarised) and 14 s (100 k-points) on 16 vCPUs (AMD EPYC).", "Our DFT code, r²SCAN single point (30 atoms, 18 k-points): 14 s on 4 vCPUs (AMD EPYC).", "Our DFT code, r²SCAN relaxation (30 atoms, 3×3×3 k-mesh, 5 steps): 17 s on 16 vCPUs (Intel Xeon).", "Our DFT code, r²SCAN single point with band energies, 2 runs (30 atoms, 3×3×3 k-mesh): 10 s (bands at 10 k-points) and 13 s (bands at 62 k-points) on 16 vCPUs (AMD EPYC).", "Our DFT code, r²SCAN+SOC single point with band energies (30 atoms, 18 k-points, bands at 12 k-points): 26 s on 16 vCPUs (AMD EPYC).", "Together these used 25 vCPU-minutes."]}}